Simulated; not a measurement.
{"formula": "MnFeAl2", "space_group": "I4/mmm", "property": "magnetocrystalline anisotropy and orbital moments", "method": {"name": "r²SCAN with spin–orbit coupling, in the projected form, by second variation, summed by tetrahedra", "program": "dft", "known_error": "On 20 ferromagnetic metals in our tests, given their measured structures and orders, it had the measured easy direction for 16 and the anisotropy constant within a factor of two for 10, but another order can reverse its sign. r²SCAN has no unique form for spins that can tilt. On 60 random magnets with small cells, in the DFT code but with smearing, older PAW data and coarser k-meshes, the spin–orbit part in its multicollinear form, which we trust less, differed from the projected form's by a median of 21%, and had the other sign for 6. In the projected form, second variation came within 10% of self-consistent runs for 56 of the 58 of those that had both."}, "notes": ["These values belong to the calculated collinear order, which may well not be the real one, and another order would have others.", "In the calculated order, spins are parallel out to 2.69 Å, and opposed in all of the Fe–Mn pairs at 3.69 Å and in none of the Fe–Fe pairs at 3.81 Å. The real crystal's pattern can be another.", "The remaining notes are on the crystal's structure and ground state.", "r²SCAN can give a metal moments that are too large, or that the real one lacks, and can choose the wrong order."], "structure": {"cell": {"a": 3.808, "c": 7.378}, "sites": [["Mn", "2a", 0, 0, 0], ["Fe", "2b", 0, 0, 0.5], ["Al", "4d", 0, 0.5, 0.25]], "relaxed_in": "r²SCAN", "starting_structure": "a calculated one from the Alexandria database"}, "values": {"anisotropy_constant_MJ_per_m3": -0.3, "anisotropy_energy_meV_per_magnetic_atom": -0.05, "easy_plane_at_right_angles_to": "c", "direction_is_clear_of_the_k_point_error": true, "orbital_moments_μB": {"spins along c": {"Mn": 0.019, "Fe": 0.047}, "spins along a": {"Mn": 0.016, "Fe": 0.047}}}, "ground_state": {"method": "r²SCAN", "program": "dft", "energy_above_hull_meV_per_atom": 0, "magnetic_order": "antiferromagnetic"}, "notes_on_the_results": {"notes": ["Spin–orbit coupling is added to the collinear state by second variation. In r²SCAN the spin moments within atomic spheres are Mn ±3.25, Fe ±2.45 μB. The magnetic atoms are taken to be those of Mn and Fe.", "The spins lie in the plane at right angles to c. Along c they cost 0.050 meV per magnetic atom more, so K = −0.302 MJ/m³, to within about 0.014 from the k-points and how they are summed.", "In meV per magnetic atom, the energy along a less that along c is made of +0.089 from spin–orbit coupling in second variation with smearing, +0.002 from removing the smearing and −0.141 from the dipolar fields between the atoms (without a sample's shape). Half the change in each element's spin–orbit energy is Mn +0.056, Fe +0.033, Al −0.001. That splits what two elements cause together equally between them, and would add up to the first part if second order were exact.", "Orbital moments are means over a site's atoms, projected on orthogonalised (Löwdin) atomic orbitals, in second variation, and positive where parallel to the atom's spin.", "The dipolar part is summed over the spin density of the run without spin–orbit coupling. It leaves out each atom's field on itself, taking an atom to be all the points that lie nearest to it. With touching spheres as the atoms, it would be −0.140 meV per magnetic atom, in place of −0.141.", "In its projected form, r²SCAN sees the spin density only along the direction that is being tested, so a tilt of the spins away from that direction has no exchange field.", "The finest k-mesh has 3,456 points. The directions' energies are summed on it by tetrahedra, which have no smearing but converge more slowly with the k-mesh. The density, the spin and orbital moments and the elements' shares have a Gaussian smearing of 0.1 eV. The PAW data and the cutoff, of 561 eV, are the defaults of the DFT code.", "The anisotropy is for 0 K, and includes the dipolar energy. We haven't tested the orbital moments against measurements. The anisotropy belongs to the distorted crystal, and can be quite different in space group Fm-3m, with which the relaxation began.", "The remaining notes are on the crystal's structure and ground state.", "The crystal's relaxation began in space group Fm-3m with 4 atoms in the primitive cell, and didn't keep that symmetry."]}, "run_times": {"this_property": ["r²SCAN single point (8 atoms, 432 k-points, spin-polarised): 14 s on 4 vCPUs (Intel Xeon).", "NumPy and SciPy, dipolar sum over the spin density: 3 s on 4 vCPUs (Intel Xeon).", "r²SCAN single point with force-theorem magnetic anisotropy, continued from the converged state (8 atoms, 432 k-points, 3,456-point k-mesh for the non-self-consistent bands, spin-polarised): 1.9 min on 4 vCPUs (Intel Xeon).", "Together these used 8.7 vCPU-minutes."]}}